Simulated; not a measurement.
{"formula": "Pu2N2Se", "space_group": "P-3m1", "property": "orbital make-up of the electronic states", "method": {"name": "r²SCAN, with Löwdin's projections of the states", "program": "our DFT code", "known_error": "In our tests on 61 crystals, our DFT code and VASP agreed within 0.05 eV on a centre and 1 point on a share nine times in ten, but another choice of orbitals often changes a share by 10 to 60% of itself, and typically moves a centre by 0.1 eV, or by 0.3 for an early metal's d and 0.7 for a metal's p."}, "notes": ["Our DFT code projects the states on free atoms' orbitals, made orthogonal by Löwdin's method, and our own script averages over energy, so counts and shares are approximate.", "A shell's centre is the mean energy of the middle 80% of its filled states, over all its element's atoms, and its marks are the means around their 10% and 90% points. Its count includes its share of the bonds, so a formally empty shell has one too.", "What a shell has below the lowest energy that is counted, as in the 2s bands of N, O and F, is left out, so its count can be short.", "Energies are from the valence-band top, and states are counted down to −12 eV. A shell may have gaps between its marks, so its centre is a mean and needn't be a level. Weight in a distant band can pull a mark far out, and the centre too.", "In reality the 5f states of Pu are much changed by spin–orbit coupling and by correlation, which are left out, so their figures are only a rough guide.", "The shares of the highest filled and the lowest empty state are means over any states that are degenerate with them. Those within 0.3 eV can differ, since a flatter band nearby can outweigh that state.", "The rest of the states lies in shells that aren't named, such as most elements' outer s, or in no orbital, as between the atoms. Most metals' empty p shells aren't projected on, so their neighbours' counts and shares take in part of that weight.", "The d shell of Pu is wide enough to take in part of the neighbours' states, so its weight in the filled states can be too high.", "These states are calculated without spin–orbit coupling, which would split Se 4p.", "The remaining notes are on the crystal's structure and ground state.", "A partly filled 5f shell has several states in r²SCAN, and a calculation can end in one that is up to 0.1 eV per atom above the lowest, with another gap and another ranking of the magnetic orders.", "r²SCAN puts the filled 5f levels of plutonium too high and the empty ones too low, so the real gap may be much wider than r²SCAN's. Spin–orbit coupling, which is left out, splits the 5f bands of plutonium, and may change the band gap markedly.", "r²SCAN can choose the wrong magnetic order, or give one to a crystal that really has none."], "caution": "The crystal's structure or ground state is in some doubt; see the notes after the results.", "values": {"filled_shells": {"Pu 6d": {"electrons_per_atom": 1.7, "centre_eV": -3.3, "lower_mark_eV": -4.6, "upper_mark_eV": -1.5}, "Pu 5f": {"electrons_per_atom": 5.0, "centre_eV": -1.52, "lower_mark_eV": -3.0, "upper_mark_eV": -0.6}, "N 2p": {"electrons_per_atom": 3.7, "centre_eV": -3.0, "lower_mark_eV": -4.3, "upper_mark_eV": -1.4}, "Se 4p": {"electrons_per_atom": 4.3, "centre_eV": -2.7, "lower_mark_eV": -4.3, "upper_mark_eV": -1.2}}, "shares_within_0.3_eV_of_the_valence_band_top_percent": {"Pu 5f": 67, "Se 4p": 15, "N 2p": 12, "Pu 6d": 4, "the rest": 2}, "shares_within_0.3_eV_of_the_conduction_band_bottom_percent": {"Pu 5f": 91, "Pu 6d": 4, "N 2p": 2, "Se 4p": 1, "the rest": 1}, "shares_of_the_highest_filled_state_percent": {"Pu 5f": 70, "Se 4p": 17, "N 2p": 7, "Pu 6d": 5, "the rest": 1}, "shares_of_the_lowest_empty_state_percent": {"Pu 5f": 93, "Pu 6d": 4, "N 2p": 2}, "other_spins_edge_below_the_valence_band_top_eV": 1.06, "other_spins_edge_above_the_conduction_band_bottom_eV": 0.74, "top_and_bottom_have_opposite_spins": false}, "structure": {"cell": {"a": 3.862, "c": 6.897}, "sites": [["Pu", "2d", "1/3", "2/3", 0.2976], ["N", "2d", "1/3", "2/3", 0.6234], ["Se", "1a", 0, 0, 0]], "relaxed_in": "r²SCAN", "starting_structure": "a calculated one from the Alexandria database"}, "ground_state": {"method": "r²SCAN", "program": "our DFT code", "energy_above_hull_meV_per_atom": null, "magnetic_order": "ferromagnetic", "kind_of_order_is_decided_in_this_method": false}, "notes_on_the_results": {"notes": ["The remaining notes are on the crystal's structure and ground state.", "The ground state's moments on plutonium are the spins alone, without the orbital moments that spin–orbit coupling brings. The real moments on plutonium, and their order, may be quite different, or they may vanish.", "The magnetic order is undecided, since the states that were compared may fill their orbitals differently.", "An order of the f orbitals strains the crystal by up to 0.5% and shifts atoms by up to 0.03 Å, which is averaged out in the structure that is given.", "The f electrons can settle in several states here, and a plain start needn't reach the lowest. So after a first relaxation and search of the magnetic orders, our DFT code searched for it, on coarse settings and with no symmetry imposed. The r²SCAN structure and order were then found again, starting from that search's orbitals, which may have less symmetry than the structure that is given. A lower state may still exist, as in a larger cell. The crystal isn't compared with competing phases, since their orbitals weren't searched in that way. The ground state wasn't run with spin–orbit coupling, since such a run can't be started from chosen orbitals here."]}, "run_times": {"this_property": ["Our DFT code, r²SCAN single point with density of states (5 atoms, 405 k-points, 2,312-point k-mesh for the density of states, spin-polarised): 7.3 min on 4 vCPUs (Intel Xeon)."]}}